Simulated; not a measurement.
{"formula": "LiAlSiO4", "space_group": "R3", "property": "Bader charges", "method": {"name": "r²SCAN, with Bader's analysis of the density", "program": "our DFT code", "known_error": "In our tests on over 100 crystals, our DFT code's and VASP's mean charges of an element differed by 0.01 e in the median, and by about 0.3 e at most, in perchlorates, where our DFT code's match a calculation with all the electrons."}, "notes": ["A Bader charge is not an oxidation state: in a salt it's usually smaller, and in an alloy it also counts how the atoms share the space.", "Our own script averages the atoms' charges, and gives any maximum of the density on a bond between two like atoms of a non-metal or metalloid to those atoms.", "The remaining notes are on the crystal's structure and ground state.", "The gap in r²SCAN is typically 20 to 30% too narrow, by our tests."], "structure": {"cell": {"a": 13.473, "c": 8.986}, "sites": [["Li", "9b", 0.0168, 0.2061, 0], ["Li", "9b", 0.1438, 0.6869, 0.164], ["Al", "9b", 0.0177, 0.2147, 0.3317], ["Al", "9b", 0.1362, 0.6783, 0.4983], ["Si", "9b", 0.0111, 0.2091, 0.6662], ["Si", "9b", 0.1365, 0.6829, 0.8327], ["O", "9b", 0.0107, 0.3417, 0.3321], ["O", "9b", 0.0116, 0.6745, 0.8329], ["O", "9b", 0.0673, 0.2009, 0.5085], ["O", "9b", 0.0865, 0.2098, 0.807], ["O", "9b", 0.1036, 0.216, 0.1848], ["O", "9b", 0.1996, 0.7335, 0.6727], ["O", "9b", 0.2138, 0.7623, 0.9708], ["O", "9b", 0.2156, 0.1173, 0.683]], "relaxed_in": "r²SCAN", "starting_structure": "a measured one from the Crystallography Open Database"}, "values": {"mean_charges_e": {"Li": 0.9, "Al": 2.58, "Si": 3.33, "O": -1.7}, "mean_basin_volumes_Å3": {"Li": 3.1, "Al": 3.5, "Si": 2.8, "O": 17.0}}, "ground_state": {"method": "r²SCAN", "program": "our DFT code", "energy_above_hull_meV_per_atom": 0, "magnetic_order": "none"}, "run_times": {"this_property": ["Our DFT code, r²SCAN single point with Bader charges (42 atoms, 5×5×5 k-mesh): 26 s on 16 vCPUs (AMD EPYC)."]}}